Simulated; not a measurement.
{"formula": "La2ZrRh4As3", "space_group": "P-4m2", "property": "optical response and colour of a metal", "method": {"name": "r²SCAN", "program": "dft", "known_error": "In our tests on 21 metals, its reflectance near 633 nm missed the measured one by 4 percentage points in the median, but by 19 to 28 in copper, TiN and AuAl₂, and in an earlier test by 38 in VN."}, "notes": ["The spectrum is that of independent particles, without local fields or spin–orbit coupling. The free electrons' damping isn't calculated, but taken as 0.1 eV. The transitions between bands are smeared by 0.1 eV, and their lifetimes, which would smooth peaks and dips, are left out.", "A reflectance is a flat surface's at normal incidence, and the colour is that of its mirror reflection in daylight. They and ε are means over polarisations. The film is free-standing and has that mean ε, and the sunlight is AM1.5G. The sphere is far smaller than the wavelength, and a value for a range is a mean over photon energy. The dip is the lowest clear local minimum from 390 to 750 nm, and its place is only rough.", "r²SCAN misplaces the f levels of La, so the transitions from or to them are unreliable.", "The lowest plasmon is taken as the first energy at which ε₁ rises through zero with an ε₂ under 2, or under 5 if that zero is sharp. The strongest peak of energy loss can lie far higher. Over 8 eV ε₁ often grazes zero, so the plasmon can be many eV wide, and another zero could have counted. Its energy hasn't been tested against measurement."], "structure": {"cell": {"a": 4.163, "c": 11.057}, "sites": [["La", "2g", 0, 0.5, 0.2695], ["Zr", "1a", 0, 0, 0], ["Rh", "1c", 0.5, 0.5, 0.5], ["Rh", "1d", 0, 0, 0.5], ["Rh", "2g", 0, 0.5, 0.856], ["As", "1b", 0.5, 0.5, 0], ["As", "2g", 0, 0.5, 0.6315]], "relaxed_in": "r²SCAN", "starting_structure": "a calculated one from the Alexandria database"}, "values": {"unscreened_plasma_energy_of_free_electrons_eV": 1.84, "least_unscreened_plasma_energy_over_polarisations_eV": 1.62, "polarisation_of_plasmon_and_onset": "across c", "lowest_plasmon_eV": 14.3, "interband_onset_eV": null, "reflectance_percent": {"450 nm": 47, "550 nm": 45, "633 nm": 48, "650 nm": 48}, "permittivity_at_633_nm": {"ε1": 7.6, "ε2": 18}, "dip_in_reflectance": {"wavelength_nm": 520, "reflectance_percent": 44}, "interband_ε2": {"0.5 eV": 40, "0.75 eV": 27, "1 eV": 21, "1.25 eV": 20, "1.5 eV": 18, "2 eV": 18, "3 eV": 17, "5 eV": 9.5}, "colour_CIELAB": {"L*": 73, "a*": 3, "b*": -1, "C*": 3}, "sunlight_absorbed_by_an_opaque_piece_percent": 52, "daylight_through_a_10_nm_film_percent": 27, "width_of_hyperbolic_range_eV": 0.0, "absorption_of_a_small_sphere_in_water_um2_per_um3": {"400 to 700 nm": 11, "700 to 1350 nm": 4.7}, "mean_interband_ε2_from_800_to_2500_nm": 24}, "ground_state": {"method": "r²SCAN", "program": "dft", "energy_above_hull_meV_per_atom": 112, "magnetic_order": "none"}, "notes_on_the_results": {"notes": ["The free electrons' plasma energy is 1.84 eV (1.9 across c and 1.6 along c). The plasmon is given for light polarised across c, where the crystal conducts best. That polarisation's ε₁ first rises through zero at 0.71 eV, but with an ε₂ of 21 that is too damped to count as a plasmon. The lowest zero that is sharp, or has little loss, is the plasmon at 14.30 eV.", "For light polarised across c, the ε₂ of the transitions between bands is already over 1 at 0.3 eV, the lowest energy that is looked at, so no onset is given. A clear window, in which it stays under 1 just above the plasmon, is looked for only where the plasmon lies under 5 eV.", "At 633 nm, by axis, ε is 11 + 15i across c and 0.01 + 25i along c. Depending on the polarisation, it reflects 44% across c and 57% along c, a contrast of 13 points.", "The absorption of a small sphere of it in water has no strong, clear peak between 0.5 and 5 eV, but rises to 47 μm² per μm³ by 5 eV. The sphere's plasmon needs ε₁ near −3.5 and a small ε₂.", "From 0.3 eV, the lowest energy that is looked at, to 0.71 eV, ε₁ is negative for one polarisation and positive for another, and that is the widest of several such stretches. But to count as hyperbolic it has to be larger in size than ε₂ in both, and no such range is 0.05 eV wide. Within that stretch it comes nearest at 0.44 eV, where ε is −11 + 47i across c and 34 + 51i along c."]}, "run_times": {"this_property": ["r²SCAN single point with independent-particle optics (10 atoms, 324 k-points, 162-point k-mesh for the optics, 179 bands, k·p interpolation between the k-points): 97 s on 4 vCPUs (AMD EPYC)."]}}